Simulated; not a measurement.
{"formula": "AgBi", "space_group": "P2_1/m", "property": "relaxed structure and formation energy", "method": {"name": "r²SCAN+rVV10", "program": "our DFT code"}, "notes": ["The values with spin–orbit coupling rest on a further run, with no atom moved. All the others leave it out. In our tests on six compounds, our DFT code and VASP differed by 0.01 eV per atom on average in the coupling's effect on the formation energy.", "The hull is built from a list of measured and predicted phases of these elements, in the same method. Most of those were relaxed by a learned potential and then loosely by DFT, which in a few left the potential's cell as it was.", "In our tests the cohesive energies of 22 transition metals missed by 0.4 eV per atom on average, and a compound carries its elements' errors in proportion.", "Without spin–orbit coupling, which lowers free atoms of Tl, Pb, Bi and Po, the cohesive energy is too high.", "The states at the Fermi level are averaged over about 0.1 eV.", "The formation energy is relative to fcc Ag and rhombohedral Bi.", "Our list of phases has no other structure of this formula, so none was compared."], "values": {"formation_energy_eV_per_atom": 0.125, "energy_above_hull_meV_per_atom": 125, "cohesive_energy_eV_per_atom": 2.73, "band_gap_eV": 0.0, "states_at_fermi_level_per_eV_per_atom": 0.43, "unenhanced_sommerfeld_coefficient_mJ_per_K2_per_mol_of_atoms": 1.02, "density_g_per_cm3": 10.96, "volume_Å3_per_atom": 24.0, "magnetic_order": "none", "formation_energy_with_spin_orbit_eV_per_atom": 0.143, "band_gap_with_spin_orbit_eV": 0.0, "states_at_fermi_level_with_spin_orbit_per_eV_per_atom": 0.47, "dimensions_of_bonding": 3, "is_polar": false, "nearest_neighbours_Å": {"Ag–Ag": 2.83, "Ag–Bi": 2.95}, "neighbours": {"Ag": "2 Ag at 2.83 Å and 7 Bi (1 at 2.95, 4 at 3.05 and 2 at 3.18 Å)", "Bi": "7 Ag (1 at 2.95, 4 at 3.05 and 2 at 3.18 Å)"}, "shortest_distances_of_other_pairs_Å": {"Bi–Bi": 3.75}, "lowest_mixture_of_other_formulas": [{"formula": "Ag", "share_of_atoms": 0.5}, {"formula": "Bi", "share_of_atoms": 0.5}], "energy_above_that_mixture_meV_per_atom": 125}, "measured": ["Measured on AgBi (phase not stated): band gap 0 eV (a metal, no gap)."], "structure": {"cell": {"a": 4.09, "b": 4.357, "c": 5.752, "beta": 110.48}, "sites": [["Ag", "2e", 0.0834, 0.25, 0.1683], ["Bi", "2e", 0.3605, 0.25, 0.7163]], "relaxed_in": "r²SCAN+rVV10", "before_relaxation": {"source": "a calculated one from the Alexandria database", "space_group": "P2_1/m", "cell": {"a": 4.135, "b": 4.464, "c": 5.771, "beta": 109.61}, "sites": [["Ag", "2e", 0.0783, 0.25, 0.167], ["Bi", "2e", 0.3711, 0.25, 0.7167]]}}, "notes_on_the_results": {"notes": ["DFT reaches this structure both by itself and after a learned potential has taken the relaxation's first steps. No distortion of lower symmetry was looked for, except any that an order of spins or orbitals brings, so the crystal may be unstable against one.", "The crystal's structure is within 0.1 Å of space group Cmcm.", "No lower state came from starting with parallel spins."], "on_the_method": {"known_error": "On compounds with a large volume per atom in our tests, it missed measured formation enthalpies by 0.06 eV per atom and volumes by 1.7% on average. Its competing phases and elements may have used any of our builds. Put on one zero, their energies agreed within 0.13 meV per atom in nine of ten, but about one magnetic run in fifty ended in another state."}}, "run_times": {"relaxation_and_ground_state": ["The learned potential PET-MAD, first guess at the structure, which DFT may not use (4 atoms): 13 s on 4 vCPUs (AMD EPYC).", "Our DFT code, r²SCAN+rVV10 single point, 5 runs (4 atoms): from 13 s (350 k-points, light settings) to 23 s (350 k-points, spin-polarised, light settings) on 4 vCPUs (Intel Xeon), summing to 84 s.", "Our DFT code, r²SCAN+rVV10 relaxation, 2 runs (4 atoms): 13 s (420 k-points, 8 steps) and 37 s (2,160 k-points, 6 steps) on 16 vCPUs (Intel Xeon).", "Our DFT code, r²SCAN+rVV10 relaxation (4 atoms, 150 k-points, 4 steps): 15 s on 4 vCPUs (Intel Xeon).", "Our DFT code, r²SCAN+rVV10 single point with band energies (4 atoms, 480 k-points, bands at 612 k-points): 10 s on 16 vCPUs (Intel Xeon).", "Our DFT code, r²SCAN+rVV10 single point with density of states (4 atoms, 1,536 k-points): 13 s on 16 vCPUs (Intel Xeon).", "Our DFT code, r²SCAN+rVV10+SOC single point with density of states (4 atoms, 1,536 k-points): 47 s on 16 vCPUs (Intel Xeon).", "Together these used 39 vCPU-minutes."]}}